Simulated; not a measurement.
{"formula": "Cu8Ag", "space_group": "Immm", "property": "Bader charges", "method": {"name": "r²SCAN, with Bader's analysis of the density", "program": "our DFT code", "known_error": "In our tests on over 100 crystals, our DFT code's and VASP's mean charges of an element differed by 0.01 e in the median, and by about 0.3 e at most, in perchlorates, where our DFT code's match a calculation with all the electrons."}, "notes": ["A Bader charge is not an oxidation state: in a salt it's usually smaller, and in an alloy it also counts how the atoms share the space.", "Our own script averages the atoms' charges, and gives any maximum of the density on a bond between two like atoms of a non-metal or metalloid to those atoms.", "Electrons between the atoms, as in an electride, count as an atom's unless the density has a maximum there."], "values": {"mean_charges_e": {"Cu": 0.01, "Ag": -0.12}, "mean_basin_volumes_Å3": {"Cu": 11.7, "Ag": 15.8}}, "structure": {"cell": {"a": 2.611, "b": 3.518, "c": 23.786}, "sites": [["Cu", "4i", 0, 0, 0.117], ["Cu", "4i", 0, 0, 0.2234], ["Cu", "4i", 0, 0, 0.3295], ["Cu", "4i", 0, 0, 0.4348], ["Ag", "2a", 0, 0, 0]], "relaxed_in": "r²SCAN", "starting_structure": "a calculated one from the Open Quantum Materials Database"}, "ground_state": {"method": "r²SCAN", "program": "our DFT code", "energy_above_hull_meV_per_atom": 45, "magnetic_order": "none"}, "run_times": {"this_property": ["Our DFT code, r²SCAN single point with Bader charges (9 atoms, 960 k-points): 32 s on 4 vCPUs (AMD EPYC)."]}}